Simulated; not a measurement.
{"formula": "Li3SmBi2S6", "space_group": "C2/m", "property": "band gap", "method": {"name": "HSE06, without phonons or spin–orbit coupling, but for the values that name the coupling", "program": "Our DFT code (and our DFT code for the ground state's spin–orbit coupling)", "known_error": "In our tests on 56 compounds of Tl, Pb or Bi, HSE06 without spin–orbit coupling missed the measured gap by 0.5 eV on average, and was usually too wide."}, "notes": ["HSE06's band edges were sought on its k-mesh, at points where the ground state's bands lie at or near their edges, and where its own levels pointed to a narrower gap. So a place that symmetry doesn't fix is usually taken from those bands, and is only rough.", "Real 4f levels can lie within the gap, and absorb light below it.", "In our tests on 16 gaps under 4 eV, HSE06 with the coupling was 0.2 eV narrower than measured on average, and it can be 1 eV narrower in an ionic crystal.", "Coordinates of k are in the reciprocal axes of the conventional cell.", "The remaining notes are on the crystal's structure and ground state.", "Sm is calculated as trivalent, with its 4f electrons held in the core, so their moment and levels are left out. Its PAW file is pslibrary's, regenerated with an added f projector that was set by agreement with VASP.", "Sm's empty 4f level may really lie below the conduction band, and narrow the gap."], "structure": {"cell": {"a": 6.892, "b": 11.963, "c": 6.674, "beta": 109.94}, "sites": [["Li", "2a", 0, 0, 0], ["Li", "4g", 0, 0.3205, 0], ["Sm", "2d", 0, 0.5, 0.5], ["Bi", "4h", 0, 0.1654, 0.5], ["S", "4i", 0.2521, 0, 0.7577], ["S", "8j", 0.2485, 0.1658, 0.2414]], "relaxed_in": "r²SCAN", "starting_structure": "a calculated one from the Alexandria database"}, "values": {"band_gap_eV": 2.69, "gap_type": "indirect", "valence_top_at": "zone-boundary point k = (0, 1, 0)", "conduction_bottom_at": "near k = (0, 0, 0.17)", "least_direct_gap_eV": 2.91, "least_direct_gap_at": "zone-boundary point k = (0, 1, 0)", "band_gap_with_spin_orbit_eV": 2.02, "least_direct_gap_with_spin_orbit_eV": 2.36}, "ground_state": {"method": "r²SCAN", "program": "Our DFT code, and our DFT code for spin–orbit coupling", "energy_above_hull_meV_per_atom": 0, "band_gap_eV": 2.4, "band_gap_with_spin_orbit_eV": 1.73, "magnetic_order_without_4f_moments": "none"}, "notes_on_the_results": {"notes": ["The gap with spin–orbit coupling is HSE06's, less the 0.67 eV that the coupling takes from the gap in r²SCAN on this structure. That is only an estimate. The least direct gap with it is estimated in the same way. HSE06 itself wasn't run with the coupling, which the build that ran it can't add with 4f electrons in the core.", "The remaining notes are on the crystal's structure and ground state.", "The earlier builds can't add it with PAW files that hold 4f electrons in the core. The two runs' gaps are 1.73 eV with the coupling and 2.40 eV without it, and the gap that is given adds that change to the ground state's own."]}, "run_times": {"this_property": ["Our DFT code, HSE06 single point with band energies (12 atoms, 36 k-points, bands at 5 k-points): 92 s on 16 vCPUs (Intel Xeon)."]}}